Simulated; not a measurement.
{"formula": "C10H18N2O8Zn", "space_group": "P2_1/c", "property": "point defect", "of": {"defect": "F on O's site", "site": ["O", "4e", 0.1451, 0.6391, 0.6349]}, "method": {"name": "r²SCAN+rVV10 supercell at one k-point, searched from several starting structures in PBEsol, corrected for its size, and set against HSE06's band edges", "program": "VASP 6.6.1, with our DFT code for the band edges and the permittivity, and pydefect 0.10.1 for the correction"}, "notes": ["Charges from +1 to −1 were calculated, in a supercell of 156 atoms whose images lie 8.7 Å apart. There, at one mean-value k-point, away from Γ, VASP relaxed twelve defect structures with PBEsol, and then, with r²SCAN+rVV10, the best at each charge that the defect held. A relaxation stops, often at its first step in the second functional, once it is predicted to gain under 4 meV more in the first or 8 meV in the second, and that gain is counted. One that runs out of steps may have up to 50 meV left. The size correction (after Kumagai and Oba) uses a static permittivity of 3.4 to 5.0 by axis. Of three sites it is on the one that is lowest at a charge of +1, by 1.24 and 1.59 eV in PBEsol. Its other charges were started only there, and on another site its levels may differ. Of the four sites that O has, only three were calculated.", "Only the nearest neighbours are listed, so longer bonds may be left out.", "The remaining notes are on the crystal's structure and ground state.", "The gap in r²SCAN+rVV10 is typically 20 to 30% too narrow, by our tests."], "caution": "Some of these results are doubtful; see the notes after them.", "values": {"stable_charges": null, "transition_levels": null, "formation_energy_with_fermi_level_at_valence_band_top_eV": null, "formation_energy_with_fermi_level_in_mid_gap_eV": null}, "structure": {"cell": {"a": 8.327, "b": 11.795, "c": 7.905, "beta": 114.98}, "sites": [["N", "4e", 0.4272, 0.2171, 0.0264], ["H", "4e", 0.1146, 0.7065, 0.5533], ["H", "4e", 0.1226, 0.6594, 0.745], ["H", "4e", 0.162, 0.2411, 0.9423], ["H", "4e", 0.3265, 0.1233, 0.4184], ["H", "4e", 0.3104, 0.6843, 0.2906], ["H", "4e", 0.374, 0.6289, 0.5176], ["H", "4e", 0.4514, 0.563, 0.364], ["H", "4e", 0.4686, 0.6216, 0.8747], ["H", "4e", 0.5286, 0.1601, 0.4082], ["Zn", "2a", 0, 0, 0], ["C", "4e", 0.0077, 0.0352, 0.3829], ["C", "4e", 0.0345, 0.5785, 0.9665], ["C", "4e", 0.2677, 0.1774, -0.0042], ["C", "4e", 0.418, 0.6437, 0.4075], ["C", "4e", 0.4541, 0.1646, 0.4932], ["O", "4e", 0.0183, 0.0802, 0.2449], ["O", "4e", 0.0773, 0.6731, 0.9265], ["O", "4e", 0.1451, 0.6391, 0.6349], ["O", "4e", 0.239, 0.0771, 0.0234]], "relaxed_in": "r²SCAN+rVV10", "starting_structure": "a measured one from the Crystallography Open Database"}, "ground_state": {"method": "r²SCAN+rVV10", "program": "our DFT code", "energy_above_hull_meV_per_atom": 180, "magnetic_order": "none"}, "notes_on_the_results": {"notes": ["The band edges are HSE06's, by our DFT code, 4.6 eV apart. Aligned by the mean electrostatic potential, HSE06's valence-band top lies 0.80 eV below r²SCAN+rVV10's, and its conduction-band bottom 0.44 eV above r²SCAN+rVV10's, whose gap is 3.35 eV with the supercell's settings. Unless it is said below, a deep level stays put while those edges move, so its depth changes by that edge's shift.", "The defect's levels aren't settled, since at a charge of 0 a run didn't finish or didn't settle, and at a charge of −1 the whole cell rearranged. Started from the same rearrangement, the perfect supercell gains nothing that matters in PBEsol, so the rearrangement is the defect's own, and reaches too far for this cell.", "The study goes on without counting those runs of the defect, so none of the numbers below is settled. That leaves no calculated state at a charge of −1, though one there may be stable. It may lie far lower, so any formation energy below may be far too high, and any charge beyond those that were calculated is a guess. As the Fermi level rises through the gap, the defect's charge goes from +1 to 0. (+1/0) lies 2.11 eV above the valence-band top and 2.49 eV below the conduction-band bottom: its electron traps itself on and around one C (one with 2 C and 1 O neighbours). That comes from the closed shell's own orbital, counted from the band edge, which avoids the self-interaction that spreads such a carrier. This level moves with that edge, so HSE06's shift is no part of its depth. In our tests an electron that spreads this far over its neighbours came out up to 1 eV deeper than in HSE06, where that charge often wasn't stable.", "At a charge of +1, it has 2 H at 1.38 Å, where O had 2 H at 0.99 Å, and lies 0.3 Å off the site. At a charge of 0 the defect has the trapped electron. 31% of its orbital is on one C, with 26% on another C and 36% in all on two O nearby. The first C's bond to O, of 1.31 Å, lengthens by 0.08 Å, and its 2 bonds to C, of 1.45 Å, hardly change. The C moves 0.27 Å out of the plane of those three.", "Formation energy, not settled: 1.64 eV with the Fermi level in mid-gap (−0.47 eV at the valence-band top and 1.64 eV at the conduction-band bottom), with chemical potentials, counted from the elements at 0 K, of −3.89 eV for F and −2.55 eV for O, in equilibrium with elemental C, solid H₂O from the Materials Project, solid NH₃·H₂O, solid (NH₄)₂CO₃·H₂O from OQMD and solid NH₄F from the Materials Project. By these energies the crystal can't form from H₂, N₂ and O₂ at 1000 K and 1 bar (−0.71 eV for H, −1.03 eV for N and −1.10 eV for O), so, of the growths that its competing phases allow, the one that needs the least of those gases is taken, whether or not it is the best. Where the energy is below zero, the defect would form until it had moved the Fermi level. These energies put the crystal 180 meV per atom above its competing phases of other formulas, so it is taken as level with them, which narrows the chemical potentials' range or fixes them.", "At a charge of 0 the defect can capture a hole from the valence-band top, which frees 2.11 eV. Its luminescence isn't settled, since its levels aren't, so these numbers are only for information. The atoms then move, by 2.4 amu^½ Å in mass-weighted distance, and give 1.41 eV to phonons, so the emission peaks at 0.70 eV. Of that relaxation, 0.26 eV is the correction for the cell's size, mostly for the ions' polarisation beyond it. The motion and its forces are only those within the cell. By the forces that set off that motion, the phonons' mean energy is 132 meV, and so the Huang–Rhys factor is 11. That makes the band 1.01 eV wide at half its height in the cold, and 1.02 eV at 300 K. The two states' parabolas cross 0.09 eV up, which is the classical barrier to capture without light. Any error in HSE06's gap passes into these energies.", "At a charge of 0 and −1 at least one starting structure didn't settle, or rearranged the whole cell, and is left out.", "These further numbers aren't settled. A state at a charge of −1 isn't counted, since the whole cell rearranged. If it is counted, then by r²SCAN+rVV10's own states, at +1 and −1, without the trapped one, (+1/−1) lies 2.02 eV below the conduction-band bottom.", "The remaining notes are on the crystal's structure and ground state.", "The crystal's relaxation moved far from the starting structure.", "Its volume ends 5% smaller than in the measured structure from which it began. The calculation leaves out thermal and zero-point expansion."], "on_the_method": {"known_error": "Twenty donors' levels were 0.15 eV from measured ones on average, but the seven deeper than 0.1 eV were 0.4 off and the worst 1.4; formation energies were 0.5 eV off for Schottky and Frenkel pairs, nearly all in halides, and a like calculation of neutral oxygen vacancies was 0.8 eV off."}}, "run_times": {"this_property": ["Our DFT code, r²SCAN single point, 2 runs (78 atoms): 8 s (20 k-points) and 20 s (60 k-points) on 16 vCPUs (AMD EPYC).", "Our DFT code, r²SCAN single point with band energies, 3 runs (78 atoms): from 20 s (20 k-points, bands at 30 k-points) to 32 s (32 k-points, bands at 4 k-points) on 16 vCPUs, summing to 73 s.", "Our DFT code, HSE06 single point with band energies (78 atoms, 10 k-points, bands at 2 k-points): 2.5 min on 32 vCPUs (AMD EPYC).", "Our DFT code, r²SCAN DFPT Γ-point phonons, permittivity and Born charges with their ground state (78 atoms, 20 k-points, further k-points of its own for the field's response): 4.6 min on 16 vCPUs (AMD EPYC).", "pydefect, finite-size charge corrections, 16 runs: 2 to 8 s each on 4 vCPUs, summing to 58 s.", "Its runs, timed or not, include those on the perfect crystal, and any on an element, but not those behind its hull of competing phases."]}}